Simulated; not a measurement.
{"formula": "Y2Co(SO4)2(TeO3)2", "space_group": "P-1", "property": "orbital make-up of the electronic states", "method": {"name": "r²SCAN+U (U = 2.3 eV on Co), with Löwdin's projections of the states", "program": "our DFT code", "known_error": "In our tests on eleven compounds of Cr to Ni, VASP's U, which acts on other orbitals than our DFT code's, gave the d states 1 to 9 points more of the valence edge, in one made the lowest empty state another band's, and moved the d states' centre up by up to 0.4 eV and the anion's p down by up to 0.6 in the five where those were compared, while another choice of orbitals often changes a share by 10 to 60% of itself."}, "notes": ["Our DFT code projects the states on free atoms' orbitals, made orthogonal by Löwdin's method, and our own script averages over energy, so counts and shares are approximate.", "A shell's centre is the mean energy of the middle 80% of its filled states, over all its element's atoms, and its marks are the means around their 10% and 90% points. Its count includes its share of the bonds, so a formally empty shell has one too.", "What a shell has below the lowest energy that is counted, as in the 2s bands of N, O and F, is left out, so its count can be short.", "Energies are from the valence-band top, and states are counted down to −12 eV, or −17 for Te 5s. A shell may have gaps between its marks, so its centre is a mean and needn't be a level. Weight in a distant band can pull a mark far out, and the centre too.", "The U lowers the filled states of the shell that it acts on and raises the empty ones, so these figures depend on its size.", "The shares of the highest filled and the lowest empty state are means over any states that are degenerate with them. Those within 0.3 eV can differ, since a flatter band nearby can outweigh that state.", "The rest of the states lies in shells that aren't named, such as most elements' outer s, or in no orbital, as between the atoms. Most metals' empty p shells aren't projected on, so their neighbours' counts and shares take in part of that weight.", "The d shell of Y is wide enough to take in part of the neighbours' states, so its weight in the filled states can be too high.", "These states are calculated without spin–orbit coupling, which would split Te 5p.", "The remaining notes are on the crystal's structure and ground state.", "In our tests on oxides, the gap in r²SCAN with a U missed measured ones by 0.5 eV on average, and was about as often too wide as too narrow.", "r²SCAN+U can choose the wrong magnetic order, or give one to a crystal that really has none."], "caution": "The crystal's structure or ground state is in some doubt; see the notes after the results.", "structure": {"cell": {"a": 5.264, "b": 7.812, "c": 8.092, "alpha": 64.54, "beta": 72.8, "gamma": 85.85}, "sites": [["Y", "2i", 0.0814, 0.2517, 0.5181], ["Co", "1a", 0, 0, 0], ["Te", "2i", 0.5156, 0.2731, 0.8386], ["S", "2i", 0.233, 0.7548, 0.7488], ["O", "2i", 0.0928, 0.5944, 0.7552], ["O", "2i", 0.1298, 0.7748, 0.9291], ["O", "2i", 0.1795, 0.9254, 0.586], ["O", "2i", 0.2497, 0.5612, 0.3963], ["O", "2i", 0.2525, 0.9226, 0.169], ["O", "2i", 0.2762, 0.1942, 0.749], ["O", "2i", 0.479, 0.2712, 0.2864]], "relaxed_in": "r²SCAN+U (U = 2.3 eV on Co)", "starting_structure": "a calculated one from the Materials Cloud three-dimensional crystals database, as copied in the data set Massive Atomic Diversity"}, "values": {"filled_shells": {"Y 4d": {"electrons_per_atom": 1.1, "centre_eV": -4.07, "lower_mark_eV": -8.0, "upper_mark_eV": -1.7}, "Co 3d": {"electrons_per_atom": 7.2, "centre_eV": -2.26, "lower_mark_eV": -5.1, "upper_mark_eV": -0.1}, "Te 5s": {"electrons_per_atom": 1.3, "centre_eV": -8.33, "lower_mark_eV": -10.1, "upper_mark_eV": -1.5}, "Te 5p": {"electrons_per_atom": 1.9, "centre_eV": -4.42, "lower_mark_eV": -5.9, "upper_mark_eV": -1.5}, "S 3p": {"electrons_per_atom": 1.2, "centre_eV": -7.17, "lower_mark_eV": -7.8, "upper_mark_eV": -4.9}, "O 2p": {"electrons_per_atom": 4.9, "centre_eV": -3.42, "lower_mark_eV": -7.3, "upper_mark_eV": -1.3}}, "shares_within_0.3_eV_of_the_valence_band_top_percent": {"Co 3d": 61, "O 2p": 34, "Te 5p": 1, "Y 4d": 1, "the rest": 2}, "shares_within_0.3_eV_of_the_conduction_band_bottom_percent": {"Co 3d": 91, "Te 5p": 3, "O 2p": 3, "Y 4d": 1, "the rest": 2}, "shares_of_the_highest_filled_state_percent": {"Co 3d": 66, "O 2p": 30, "Te 5p": 2, "Y 4d": 1, "the rest": 1}, "shares_of_the_lowest_empty_state_percent": {"Co 3d": 86, "Te 5p": 8, "O 2p": 2, "Y 4d": 1, "the rest": 3}, "other_spins_edge_below_the_valence_band_top_eV": 0.04, "other_spins_edge_above_the_conduction_band_bottom_eV": 0.35, "top_and_bottom_have_opposite_spins": false}, "ground_state": {"method": "r²SCAN+U", "program": "our DFT code", "energy_above_hull_meV_per_atom": 0, "magnetic_order": "ferromagnetic", "kind_of_order_is_decided_in_this_method": false}, "notes_on_the_results": {"notes": ["The remaining notes are on the crystal's structure and ground state.", "The magnetic order is undecided, since the lowest states are too close to rank with confidence.", "The gap depends on the order: in r²SCAN+U and on the same k-points, another state, with opposed spins and no net moment, has a gap that is 0.05 eV wider.", "The electrons with a U may settle in several states, and this is the lowest that a search found in this cell."]}, "run_times": {"this_property": ["Our DFT code, r²SCAN+U single point with density of states (21 atoms, 80 k-points, 704-point k-mesh for the density of states, spin-polarised): 2.3 min on 16 vCPUs (AMD EPYC)."]}}